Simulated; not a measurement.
{"formula": "Ag2MgSnTe4", "space_group": "I-4", "property": "refractive index and optical absorption", "method": {"name": "r²SCAN+rVV10 by independent particles, moved to HSE06's gap, without excitons, local fields, phonons or spin–orbit coupling", "program": "dft", "known_error": "In our tests on 54 crystals with direct gaps over 1.2 eV, it missed the refractive index measured below the gap by 3% on average, while Abbe numbers were about a quarter too high, and absorption near the edge was often only half the measured."}, "notes": ["If p, d or f levels of Te form a band edge, spin–orbit coupling mixes them, which can shrink the spread between polarisations.", "The onsets share the error of HSE06's gap. In our tests on 80 compounds of Cu or Ag, HSE06 missed the measured gap by 0.35 eV on average, and was usually too narrow.", "The remaining notes are on the crystal's structure and ground state.", "r²SCAN+rVV10 puts Cu's and Ag's filled d levels too high, so such a compound's gap is typically 0.6 to 1.1 eV too narrow, and can close.", "With spin–orbit coupling a gap in r²SCAN+rVV10 is usually too narrow, so it needn't be nearer the real one than the gap without."], "caution": "Some of these results are doubtful; see the notes after them.", "structure": {"cell": {"a": 6.453, "c": 12.692}, "sites": [["Ag", "2a", 0, 0, 0], ["Ag", "2c", 0, 0.5, 0.25], ["Mg", "2b", 0, 0, 0.5], ["Sn", "2d", 0, 0.5, 0.75], ["Te", "8g", 0.2482, 0.25, 0.8759]], "relaxed_in": "r²SCAN+rVV10", "starting_structure": "a calculated one from the Alexandria database"}, "values": {"refractive_index_at_long_wavelengths": 2.97, "electronic_permittivity": 8.82, "refractive_index_at_589_nm": 2.93, "refractive_index_at_589_nm_by_polarisation": {"across c": 2.97, "along c": 2.85}, "birefringence_at_long_wavelengths": 0.004, "birefringence_at_589_nm": 0.118, "abbe_number": null, "onset_of_direct_absorption_at_1_per_μm_eV": 1.18, "onset_above_band_gap_eV": 0.09, "onset_of_direct_absorption_at_10_per_μm_eV": 1.78, "direct_absorption_at_589_nm_per_μm": 32, "efficiency_of_an_ideal_solar_cell_0.5_μm_thick_by_direct_absorption_percent": 30.3}, "ground_state": {"method": "r²SCAN+rVV10", "program": "dft", "energy_above_hull_meV_per_atom": 35, "magnetic_order": "none"}, "notes_on_the_results": {"notes": ["Every transition is moved up by 0.44 eV, which makes the least direct gap 1.09 eV, as in HSE06. That is also its band gap.", "The transition across r²SCAN+rVV10's least direct gap, at Γ, is allowed: its Kane energy 2|p|²/m is 2.1 eV, as a mean over polarisations (0.00 across c and 6.4 along c). Another strong transition lies only 0.09 eV higher, and isn't counted.", "Some polarisation reaches 1 per μm at 1.11 eV, and at 1.20 eV all of them do, a spread of 0.09 eV. By axis, it is first reached at 1.20 eV across c and 1.11 eV along c.", "Up to 8 eV, the mean ε₂, smoothed, has peaks of 9.3 at 2.0 eV, 9.7 at 4.5 eV and 9.9 at 6.1 eV.", "Light of 589 nm lies above the direct gap, so the index there is the real part of a complex one, which we haven't tested and which can change fast with the wavelength. The mean index doesn't rise from 656 nm to 486, where it is 3.92 and 2.47, so it has no Abbe number.", "Sunlight (AM1.5G) offers 44.4 mA/cm² above the band gap of 1.09 eV, of which a film 500 nm thick on a mirror, with no reflection at its front, absorbs 41.4. With only the radiative loss of a perfect absorber with that gap, a film's efficiency would be 30.3%.", "Spin–orbit coupling, which is left out, narrows the least direct gap by 0.22 eV, and may move the onsets by as much."]}, "run_times": {"this_property": ["HSE06 single point with band energies (8 atoms, 75 k-points, bands at 2 k-points): 1.7 min on 16 vCPUs (AMD EPYC).", "HSE06 single point (8 atoms, 75 k-points): 70 s on 16 vCPUs (Intel Xeon).", "r²SCAN+rVV10 single point with independent-particle optics, 2 runs (8 atoms, 128 k-points): 32 s (1 k-point for the optics, 14 empty bands) and 2.4 min (46 empty bands) on 4 vCPUs (AMD EPYC).", "Together these used 57 vCPU-minutes."]}}